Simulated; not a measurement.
{"material": "ScSe on H-terminated diamond(111)", "family": "contacts to diamond", "design": {"semiconductor": "diamond", "face": "(111)", "contact": "ScSe", "termination": "H"}, "name": "ScSe on H-terminated diamond(111)", "semiconductor": "diamond", "semiconductor_face": "(111)", "contact": "ScSe", "contact_structure": "relaxed from COD 1537916", "contact_space_group": "Fm-3m", "spin": "none, so any magnetic order is left out", "terminating_element": "H", "segregated_element": null, "method": "Periodic cells of alternating semiconductor and contact, each with two interfaces and its own orientation of the contact, which takes the strain. The learned potential PET-MAD chose each cell's endings and arrangement. Our DFT code then relaxed all but the semiconductor's middle in r²SCAN (PAW, 480 eV). A barrier joins r²SCAN's Fermi level to the bulk's HSE06 band edges through the electrostatic potential in that middle, with spin–orbit coupling in the valence edge. It and the interface energy are means of the cell's two interfaces. The interface energy is against the bulk semiconductor and the strained contact, whose strain energy is the learned potential's, at the chemical potentials given, which are in the middle of any range that is left free, and against the pure element for any added atoms. That with no reservoir has each cell at the potentials that favour it least, of those that the two crystals allow. A relaxation has settled once its forces are under 0.12 eV/Å and the next step promises under 0.03 eV, or once they are under 0.35 eV/Å and two steps have gained under 0.03 eV.", "check_against_measurements": {"summary": "This method failed its comparison with measurements on such contacts. Against published hole barriers of 38 contacts on bare or terminated diamond, it was 0.62 eV off (root mean square), and 0.31 eV too high on average. The difference between two contacts or terminations was 0.66 eV off, which ties with the 0.67 eV of predicting none. Compounds and interface energies are unchecked. That comparison came before terminated faces were made to keep their order, and a rerun of most of those cases was no better. The calculated gap is 5.30 eV, against a measured 5.47 (as quoted by Baumann and Nemanich, Journal of Applied Physics 83, 2072, 1998). So these values are this method's, and aren't known to be a real contact's.", "properties": {}}, "notes": ["the interface energy includes the added atoms' binding, against their own gas or crystal, so it can be negative", "every interface is clean and at 0 K; the search lets the outer 3 to 4 Å of each crystal mix, which for a reactive metal can take up most or all of the contact, as that may be only 11 Å thick", "the search is short and can miss the lowest arrangement, and the barriers have no image lowering or band bending", "the k-mesh is shifted to leave out the zone's centre, so states at a band's very edge aren't sampled; a negative barrier means that the Fermi level lies in the band, and its size is rough", "VASP supplied the band edges' small steps from the k-mesh to the true extrema, and the spin–orbit shift", "each face has one terminating atom for each of its outer atoms, and the search favoured arrangements that keep that layer on it under the contact"], "caution": "Some of these results are doubtful; see the notes after them.", "electron_barrier_eV": 4.8, "hole_barrier_eV": 0.5, "hse06_band_gap_eV": 5.3, "interface_energy_J_per_m2": -1.29, "interface_energy_with_no_reservoir_J_per_m2": -0.14, "values_are": "means over the cells", "cells_without_a_result": 0, "barrier_standard_error_eV": 0.08, "barrier_standard_error_is": "from the 0.14 eV by which such a contact's cells usually scatter", "chemical_potentials_against_the_elements_eV": {"C": 0.0, "Sc": -1.82, "Se": -1.82}, "cells": [{"contact_face": "(111)", "contact_strains_percent": [-0.4, -0.4], "area_angstrom2": 38.4, "formula": "C140H14Sc12Se15", "electron_barrier_eV": 4.82, "hole_barrier_eV": 0.48, "interface_energy_J_per_m2": -1.3, "rough_electron_barriers_at_the_semiconductors_upper_and_lower_faces_from_the_field_in_its_middle_eV": [4.9, 4.74], "k_mesh": [6, 6, 1], "largest_force_eV_per_angstrom": 0.066, "relaxation_settled": true, "thickest_mixed_layer_angstrom": 0.0, "contact_atoms": 27, "contact_atoms_over_3.6_angstrom_from_the_semiconductors": 27, "structure_from_the_learned_potential": {"lattice_angstrom": [[-1.259, 6.541, 0.0], [-5.035, -4.361, 0.0], [-1.316, 2.362, 39.734]], "species": ["Se", "Se", "Se", "Sc", "Sc", "Sc", "Se", "Se", "Se", "H", "H", "H", "H", "H", "H", "H", "C", "C", "C", "C", "C", "C", "C", "C", "C", "C", "C", "C", "C", "C", "C", "C", "C", "C", "C", "C", "C", "C", "C", "C", "C", "C", "C", "C", "C", "C", "C", "C", "C", "C", "C", "C", "C", "C", "C", "C", "C", "C", "C", "C", "C", "C", "C", "C", "C", "C", "C", "C", "C", "C", "C", "C", "C", "C", "C", "C", "C", "C", "C", "C", "C", "C", "C", "C", "C", "C", "C", "C", "C", "C", "C", "C", "C", "C", "C", "C", "C", "C", "C", "C", "C", "C", "C", "C", "C", "C", "C", "C", "C", "C", "C", "C", "C", "C", "C", "C", "C", "C", "C", "C", "C", "C", "C", "C", "C", "C", "C", "C", "C", "C", "C", "C", "C", "C", "C", "C", "C", "C", "C", "C", "C", "C", "C", "C", "C", "C", "C", "C", "C", "C", "C", "C", "C", "C", "C", "C", "H", "H", "H", "H", "H", "H", "H", "Se", "Se", "Se", "Sc", "Sc", "Sc", "Se", "Se", "Se", "Sc", "Sc", "Sc", "Se", "Se", "Se", "Sc", "Sc", "Sc"], "cartesian_positions_angstrom": [[-2.307, 2.31, -17.728], [-1.049, 5.941, -17.728], [-3.564, -1.326, -17.728], [-0.208, 1.582, -15.976], [-3.985, 0.855, -15.974], [-2.726, 4.489, -15.967], [-1.886, 0.13, -14.59], [-0.627, 3.762, -14.589], [-4.405, 3.035, -14.589], [-3.77, 2.188, -11.601], [0.012, 0.001, -11.6], [-1.245, 2.184, -11.603], [-5.031, 0.008, -11.604], [-3.775, -2.172, -11.597], [-2.518, 4.365, -11.6], [-2.512, 0.008, -11.602], [-3.771, 2.186, -10.502], [-1.254, 2.187, -10.504], [0.007, 0.008, -10.501], [-3.773, -2.173, -10.498], [-5.031, 0.007, -10.506], [-2.511, 4.368, -10.5], [-2.513, 0.006, -10.504], [-2.512, 2.912, -10.016], [-5.031, -1.446, -10.019], [-5.028, 2.914, -10.018], [-1.251, 5.095, -10.018], [-2.512, -1.447, -10.017], [-1.253, 0.734, -10.019], [-3.772, 0.731, -10.018], [-5.034, -1.446, -8.472], [-2.512, 2.918, -8.47], [-1.26, 5.094, -8.472], [-2.517, -1.448, -8.472], [-5.033, 2.911, -8.472], [-1.254, 0.733, -8.474], [-3.773, 0.735, -8.474], [-5.033, 1.457, -7.959], [-3.774, -0.718, -7.96], [-2.512, 1.462, -7.961], [-5.032, -2.9, -7.96], [-3.774, 3.641, -7.96], [-1.254, 3.642, -7.956], [-1.26, -0.72, -7.96], [-5.036, 1.459, -6.419], [-2.509, 1.461, -6.422], [-3.77, -0.722, -6.42], [-3.774, 3.635, -6.419], [-5.029, -2.905, -6.42], [-1.26, -0.721, -6.42], [-1.255, 3.636, -6.418], [-2.516, 0.009, -5.902], [-6.295, 2.183, -5.904], [-5.031, 0.004, -5.908], [-3.772, 2.179, -5.905], [-2.514, 4.365, -5.908], [-3.773, -2.175, -5.907], [-1.25, 2.184, -5.905], [-2.518, 0.002, -4.364], [-5.037, -4.36, -4.363], [-2.519, 4.36, -4.367], [-3.779, 2.18, -4.365], [-3.774, -2.18, -4.367], [-5.034, 0.004, -4.368], [-1.257, 2.186, -4.365], [-5.031, -1.45, -3.853], [-1.259, 5.087, -3.852], [-3.775, 0.728, -3.85], [-5.036, 2.908, -3.85], [-1.26, 0.732, -3.851], [-2.52, 2.906, -3.852], [-2.517, -1.451, -3.852], [-5.036, -1.454, -2.313], [-1.259, 5.088, -2.313], [-3.777, 0.727, -2.313], [-5.036, 2.907, -2.313], [-1.259, 0.727, -2.313], [-2.518, 2.907, -2.313], [-2.518, -1.454, -2.313], [-3.777, -0.727, -1.799], [-5.036, 1.454, -1.799], [-2.518, 1.454, -1.799], [-3.777, 3.634, -1.799], [-5.036, -2.907, -1.799], [-1.259, 3.634, -1.799], [-1.259, -0.727, -1.799], [-3.777, -0.727, -0.257], [-5.036, 1.454, -0.257], [-2.518, 1.454, -0.257], [-3.777, 3.634, -0.257], [-5.036, -2.907, -0.257], [-1.259, 3.634, -0.257], [-1.259, -0.727, -0.257], [-2.518, 0.0, 0.257], [-3.777, 2.18, 0.257], [-1.259, 2.18, 0.257], [-2.518, 4.361, 0.257], [-3.777, -2.18, 0.257], [-5.036, 0.0, 0.257], [-1.259, 6.541, 0.257], [-2.518, 0.0, 1.799], [-3.777, 2.18, 1.799], [-1.259, 2.18, 1.799], [-2.518, 4.361, 1.799], [-3.777, -2.18, 1.799], [-5.036, 0.0, 1.799], [-1.259, 6.541, 1.799], [-1.259, 0.727, 2.313], [-2.518, 2.907, 2.313], [-5.036, -1.454, 2.313], [-1.259, 5.088, 2.313], [-2.518, -1.454, 2.313], [-3.777, 0.727, 2.313], [-5.036, 2.907, 2.313], [-1.265, 0.725, 3.85], [-2.523, 2.905, 3.85], [-5.041, -1.454, 3.852], [-1.266, 5.086, 3.85], [-2.523, -1.456, 3.85], [-3.782, 0.724, 3.85], [-5.043, 2.905, 3.851], [-3.782, 3.632, 4.364], [-5.041, 1.45, 4.364], [-5.043, -2.908, 4.364], [-2.523, 1.452, 4.363], [-3.781, -0.729, 4.364], [-1.265, 3.632, 4.363], [-1.265, -0.729, 4.362], [-3.786, 3.63, 5.906], [-5.045, -2.909, 5.904], [-5.046, 1.448, 5.906], [-3.787, -0.73, 5.904], [-2.527, 1.45, 5.904], [-1.267, 3.631, 5.903], [-1.269, -0.731, 5.904], [-2.528, -0.004, 6.419], [-1.267, 2.178, 6.419], [-3.787, -2.184, 6.421], [-2.526, 4.356, 6.419], [-3.786, 2.176, 6.419], [-5.044, -0.005, 6.422], [-6.303, 2.179, 6.419], [-3.788, -2.183, 7.965], [-2.532, -0.002, 7.962], [-1.273, 2.178, 7.964], [-2.532, 4.359, 7.964], [-3.789, 2.176, 7.964], [-5.048, -0.004, 7.966], [-0.014, -0.004, 7.965], [-2.531, -1.454, 8.449], [-3.789, 0.723, 8.449], [-5.049, 2.903, 8.449], [-1.274, 0.724, 8.448], [-1.273, 5.083, 8.452], [-2.533, 2.905, 8.45], [-5.048, -1.457, 8.451], [-2.526, -1.451, 9.546], [-1.266, 0.723, 9.547], [-3.787, 0.726, 9.548], [-5.054, 2.908, 9.549], [-1.269, 5.08, 9.551], [-2.533, 2.91, 9.549], [-5.048, -1.462, 9.55], [-4.876, 1.035, 12.526], [-1.1, 1.763, 12.526], [-2.357, -1.87, 12.526], [-4.036, -3.323, 13.909], [-1.519, 3.945, 13.916], [-2.778, 0.311, 13.916], [-4.46, -1.144, 15.672], [-3.202, 2.491, 15.672], [-0.683, -0.415, 15.672], [-2.362, -1.87, 17.322], [-4.88, 1.036, 17.321], [-1.104, 1.764, 17.322], [-1.525, 3.944, 18.839], [-2.784, 0.31, 18.839], [-4.043, -3.324, 18.838], [-4.461, -1.144, 20.352], [-0.683, -0.416, 20.352], [-3.202, 2.492, 20.351]]}, "structure_relaxed_in_r2scan": {"lattice_angstrom": [[-1.259, 6.541, 0.0], [-5.035, -4.361, 0.0], [-1.343, 2.372, 39.746]], "species": ["Se", "Se", "Se", "Sc", "Sc", "Sc", "Se", "Se", "Se", "H", "H", "H", "H", "H", "H", "H", "C", "C", "C", "C", "C", "C", "C", "C", "C", "C", "C", "C", "C", "C", "C", "C", "C", "C", "C", "C", "C", "C", "C", "C", "C", "C", "C", "C", "C", "C", "C", "C", "C", "C", "C", "C", "C", "C", "C", "C", "C", "C", "C", "C", "C", "C", "C", "C", "C", "C", "C", "C", "C", "C", "C", "C", "C", "C", "C", "C", "C", "C", "C", "C", "C", "C", "C", "C", "C", "C", "C", "C", "C", "C", "C", "C", "C", "C", "C", "C", "C", "C", "C", "C", "C", "C", "C", "C", "C", "C", "C", "C", "C", "C", "C", "C", "C", "C", "C", "C", "C", "C", "C", "C", "C", "C", "C", "C", "C", "C", "C", "C", "C", "C", "C", "C", "C", "C", "C", "C", "C", "C", "C", "C", "C", "C", "C", "C", "C", "C", "C", "C", "C", "C", "C", "C", "C", "C", "C", "C", "H", "H", "H", "H", "H", "H", "H", "Se", "Se", "Se", "Sc", "Sc", "Sc", "Se", "Se", "Se", "Sc", "Sc", "Sc", "Se", "Se", "Se", "Sc", "Sc", "Sc"], "cartesian_positions_angstrom": [[-2.307, 2.309, -17.744], [-1.048, 5.943, -17.744], [-3.566, -1.325, -17.744], [-0.214, 1.585, -15.978], [-3.991, 0.858, -15.977], [-2.732, 4.491, -15.977], [-1.888, 0.13, -14.62], [-0.631, 3.763, -14.62], [-4.408, 3.037, -14.618], [-3.781, 2.184, -11.613], [-0.004, 0.002, -11.616], [-1.261, 2.183, -11.613], [-5.036, 0.008, -11.612], [-3.78, -2.177, -11.613], [-2.524, 4.362, -11.614], [-2.521, 0.007, -11.61], [-3.78, 2.184, -10.512], [-1.262, 2.185, -10.512], [-0.004, 0.004, -10.514], [-3.78, -2.176, -10.511], [-5.038, 0.006, -10.511], [-2.521, 4.364, -10.513], [-2.521, 0.004, -10.51], [-2.522, 2.911, -10.026], [-5.039, -1.448, -10.025], [-5.04, 2.91, -10.025], [-1.263, 5.092, -10.025], [-2.52, -1.45, -10.024], [-1.262, 0.731, -10.025], [-3.779, 0.731, -10.024], [-5.036, -1.449, -8.477], [-2.52, 2.91, -8.478], [-1.26, 5.092, -8.478], [-2.518, -1.45, -8.477], [-5.037, 2.91, -8.477], [-1.26, 0.731, -8.476], [-3.777, 0.731, -8.477], [-5.037, 1.457, -7.966], [-3.778, -0.722, -7.964], [-2.519, 1.458, -7.965], [-5.037, -2.903, -7.964], [-3.779, 3.638, -7.965], [-1.262, 3.638, -7.965], [-1.26, -0.722, -7.965], [-5.037, 1.456, -6.424], [-2.519, 1.456, -6.423], [-3.778, -0.724, -6.422], [-3.778, 3.636, -6.424], [-5.037, -2.904, -6.422], [-1.261, -0.725, -6.423], [-1.26, 3.637, -6.423], [-2.52, 0.003, -5.908], [-6.297, 2.183, -5.909], [-5.038, 0.003, -5.909], [-3.78, 2.183, -5.909], [-2.521, 4.364, -5.909], [-3.778, -2.177, -5.908], [-1.262, 2.184, -5.908], [-2.518, 0.001, -4.368], [-5.036, -4.36, -4.368], [-2.518, 4.362, -4.368], [-3.778, 2.18, -4.368], [-3.776, -2.18, -4.367], [-5.035, 0.001, -4.368], [-1.26, 2.181, -4.367], [-5.037, -1.452, -3.855], [-1.26, 5.09, -3.855], [-3.778, 0.728, -3.854], [-5.037, 2.908, -3.855], [-1.26, 0.728, -3.854], [-2.521, 2.909, -3.855], [-2.519, -1.452, -3.854], [-5.036, -1.454, -2.313], [-1.259, 5.088, -2.313], [-3.777, 0.727, -2.313], [-5.036, 2.907, -2.313], [-1.259, 0.727, -2.313], [-2.518, 2.907, -2.313], [-2.518, -1.454, -2.313], [-3.777, -0.727, -1.799], [-5.036, 1.454, -1.799], [-2.518, 1.454, -1.799], [-3.777, 3.634, -1.799], [-5.036, -2.907, -1.799], [-1.259, 3.634, -1.799], [-1.259, -0.727, -1.799], [-3.777, -0.727, -0.257], [-5.036, 1.454, -0.257], [-2.518, 1.454, -0.257], [-3.777, 3.634, -0.257], [-5.036, -2.907, -0.257], [-1.259, 3.634, -0.257], [-1.259, -0.727, -0.257], [-2.518, 0.0, 0.257], [-3.777, 2.18, 0.257], [-1.259, 2.18, 0.257], [-2.518, 4.361, 0.257], [-3.777, -2.18, 0.257], [-5.036, 0.0, 0.257], [-1.259, 6.541, 0.257], [-2.518, 0.0, 1.799], [-3.777, 2.18, 1.799], [-1.259, 2.18, 1.799], [-2.518, 4.361, 1.799], [-3.777, -2.18, 1.799], [-5.036, 0.0, 1.799], [-1.259, 6.541, 1.799], [-1.259, 0.727, 2.313], [-2.518, 2.907, 2.313], [-5.036, -1.454, 2.313], [-1.259, 5.088, 2.313], [-2.518, -1.454, 2.313], [-3.777, 0.727, 2.313], [-5.036, 2.907, 2.313], [-1.258, 0.726, 3.855], [-2.517, 2.906, 3.855], [-5.034, -1.455, 3.854], [-1.258, 5.087, 3.855], [-2.517, -1.454, 3.855], [-3.776, 0.726, 3.854], [-5.034, 2.906, 3.855], [-3.776, 3.634, 4.367], [-5.035, 1.453, 4.368], [-5.035, -2.908, 4.368], [-2.519, 1.453, 4.368], [-3.778, -0.727, 4.368], [-1.258, 3.633, 4.368], [-1.259, -0.727, 4.37], [-3.776, 3.633, 5.908], [-5.036, -2.91, 5.91], [-5.036, 1.452, 5.909], [-3.776, -0.729, 5.91], [-2.519, 1.452, 5.909], [-1.261, 3.632, 5.91], [-1.259, -0.728, 5.91], [-2.518, -0.001, 6.422], [-1.261, 2.179, 6.422], [-3.777, -2.182, 6.422], [-2.519, 4.36, 6.422], [-3.778, 2.18, 6.422], [-5.037, -0.002, 6.422], [-6.295, 2.178, 6.422], [-3.777, -2.182, 7.97], [-2.518, -0.001, 7.969], [-1.259, 2.178, 7.971], [-2.518, 4.359, 7.969], [-3.777, 2.179, 7.971], [-5.036, -0.002, 7.971], [-0.0, -0.002, 7.97], [-2.518, -1.455, 8.456], [-3.777, 0.725, 8.457], [-5.036, 2.906, 8.458], [-1.259, 0.724, 8.458], [-1.26, 5.086, 8.458], [-2.518, 2.906, 8.458], [-5.036, -1.455, 8.459], [-2.518, -1.453, 9.556], [-1.258, 0.724, 9.559], [-3.777, 0.726, 9.558], [-5.037, 2.907, 9.56], [-1.256, 5.084, 9.559], [-2.52, 2.905, 9.56], [-5.035, -1.457, 9.561], [-4.869, 1.034, 12.544], [-1.092, 1.762, 12.544], [-2.35, -1.874, 12.546], [-4.027, -3.328, 13.903], [-1.508, 3.941, 13.904], [-2.767, 0.307, 13.902], [-4.449, -1.147, 15.669], [-3.19, 2.487, 15.669], [-0.673, -0.42, 15.669], [-2.358, -1.872, 17.36], [-4.876, 1.036, 17.36], [-1.098, 1.763, 17.36], [-1.531, 3.947, 18.835], [-2.79, 0.313, 18.835], [-4.049, -3.321, 18.836], [-4.48, -1.136, 20.311], [-0.704, -0.41, 20.311], [-3.221, 2.498, 20.311]]}}, {"contact_face": "(111)", "contact_strains_percent": [-0.4, -0.4], "area_angstrom2": 38.4, "formula": "C154H14Sc12Se15", "electron_barrier_eV": 4.79, "hole_barrier_eV": 0.51, "interface_energy_J_per_m2": -1.3, "k_mesh": [6, 6, 1], "largest_force_eV_per_angstrom": 0.173, "relaxation_settled": true, "thickest_mixed_layer_angstrom": 0.0, "contact_atoms": 27, "contact_atoms_over_3.6_angstrom_from_the_semiconductors": 27, "structure_from_the_learned_potential": {"lattice_angstrom": [[-1.259, 6.541, 0.0], [-5.035, -4.361, 0.0], [-2.346, -1.799, 41.78]], "species": ["Se", "Se", "Se", "Sc", "Sc", "Sc", "Se", "Se", "Se", "H", "H", "H", "H", "H", "H", "H", "C", "C", "C", "C", "C", "C", "C", "C", "C", "C", "C", "C", "C", "C", "C", "C", "C", "C", "C", "C", "C", "C", "C", "C", "C", "C", "C", "C", "C", "C", "C", "C", "C", "C", "C", "C", "C", "C", "C", "C", "C", "C", "C", "C", "C", "C", "C", "C", "C", "C", "C", "C", "C", "C", "C", "C", "C", "C", "C", "C", "C", "C", "C", "C", "C", "C", "C", "C", "C", "C", "C", "C", "C", "C", "C", "C", "C", "C", "C", "C", "C", "C", "C", "C", "C", "C", "C", "C", "C", "C", "C", "C", "C", "C", "C", "C", "C", "C", "C", "C", "C", "C", "C", "C", "C", "C", "C", "C", "C", "C", "C", "C", "C", "C", "C", "C", "C", "C", "C", "C", "C", "C", "C", "C", "C", "C", "C", "C", "C", "C", "C", "C", "C", "C", "C", "C", "C", "C", "C", "C", "C", "C", "C", "C", "C", "C", "C", "C", "C", "C", "C", "C", "C", "C", "H", "H", "H", "H", "H", "H", "H", "Se", "Se", "Se", "Sc", "Sc", "Sc", "Se", "Se", "Se", "Sc", "Sc", "Sc", "Se", "Se", "Se", "Sc", "Sc", "Sc"], "cartesian_positions_angstrom": [[-0.157, 1.55, -17.733], [-3.934, 0.823, -17.733], [-2.675, 4.458, -17.733], [-2.253, 2.279, -15.98], [-3.512, -1.354, -15.978], [-0.994, 5.913, -15.98], [-0.574, 3.731, -14.595], [-1.833, 0.098, -14.595], [-4.351, 3.004, -14.595], [-1.256, 2.182, -11.612], [-1.253, 6.538, -11.61], [-3.769, -2.182, -11.605], [-2.511, 4.362, -11.612], [-3.772, 2.181, -11.611], [-2.518, -0.004, -11.609], [-5.029, 0.002, -11.611], [-1.257, 2.179, -10.512], [-1.255, 6.539, -10.51], [-3.774, -2.181, -10.506], [-2.515, 4.359, -10.511], [-2.515, -0.001, -10.51], [-3.773, 2.179, -10.512], [-5.033, -0.0, -10.512], [-1.256, 5.085, -10.02], [-5.032, 2.905, -10.021], [-1.255, 0.725, -10.021], [-2.515, 2.905, -10.022], [-5.034, -1.454, -10.021], [-2.514, -1.455, -10.021], [-3.774, 0.726, -10.021], [-1.255, 5.09, -8.476], [-1.253, 0.729, -8.481], [-2.513, 2.911, -8.479], [-5.029, 2.909, -8.478], [-5.032, -1.452, -8.479], [-3.773, 0.728, -8.478], [-2.513, -1.451, -8.477], [-3.771, 3.637, -7.963], [-2.513, 1.456, -7.967], [-1.254, 3.635, -7.966], [-5.03, -2.906, -7.964], [-5.031, 1.456, -7.965], [-1.255, -0.723, -7.964], [-3.773, -0.726, -7.964], [-2.517, 1.452, -6.423], [-3.775, 3.632, -6.42], [-5.038, -2.91, -6.422], [-1.258, 3.632, -6.424], [-5.037, 1.453, -6.422], [-1.26, -0.727, -6.422], [-3.778, -0.73, -6.42], [-3.778, -2.186, -5.91], [-2.516, 4.36, -5.912], [-1.26, 2.179, -5.909], [-0.002, -0.002, -5.908], [-3.776, 2.178, -5.91], [-5.037, -0.001, -5.91], [-2.519, -0.002, -5.908], [-3.777, -2.181, -4.37], [-5.035, 0.0, -4.37], [-5.039, -4.359, -4.369], [-1.258, 2.179, -4.37], [-2.517, 4.361, -4.37], [-3.777, 2.18, -4.369], [-2.517, 0.001, -4.369], [-5.036, -1.454, -3.855], [-1.258, 5.088, -3.856], [-3.776, 0.726, -3.855], [-5.037, 2.905, -3.856], [-1.261, 0.728, -3.854], [-2.516, 2.906, -3.857], [-2.518, -1.453, -3.857], [-5.036, -1.454, -2.313], [-1.259, 5.088, -2.313], [-3.777, 0.727, -2.313], [-5.036, 2.907, -2.313], [-1.259, 0.727, -2.313], [-2.518, 2.907, -2.313], [-2.518, -1.454, -2.313], [-3.777, -0.727, -1.799], [-5.036, 1.454, -1.799], [-2.518, 1.454, -1.799], [-3.777, 3.634, -1.799], [-5.036, -2.907, -1.799], [-1.259, 3.634, -1.799], [-1.259, -0.727, -1.799], [-3.777, -0.727, -0.257], [-5.036, 1.454, -0.257], [-2.518, 1.454, -0.257], [-3.777, 3.634, -0.257], [-5.036, -2.907, -0.257], [-1.259, 3.634, -0.257], [-1.259, -0.727, -0.257], [-2.518, 0.0, 0.257], [-3.777, 2.18, 0.257], [-1.259, 2.18, 0.257], [-2.518, 4.361, 0.257], [-3.777, -2.18, 0.257], [-5.036, 0.0, 0.257], [-1.259, 6.541, 0.257], [-2.518, 0.0, 1.799], [-3.777, 2.18, 1.799], [-1.259, 2.18, 1.799], [-2.518, 4.361, 1.799], [-3.777, -2.18, 1.799], [-5.036, 0.0, 1.799], [-1.259, 6.541, 1.799], [-1.259, 0.727, 2.313], [-2.518, 2.907, 2.313], [-5.036, -1.454, 2.313], [-1.259, 5.088, 2.313], [-2.518, -1.454, 2.313], [-3.777, 0.727, 2.313], [-5.036, 2.907, 2.313], [-1.26, 0.727, 3.855], [-2.518, 2.906, 3.854], [-5.034, -1.453, 3.855], [-1.256, 5.087, 3.856], [-2.515, -1.456, 3.857], [-3.776, 0.725, 3.858], [-5.034, 2.906, 3.856], [-1.256, -0.727, 4.369], [-3.775, -0.729, 4.368], [-3.775, 3.631, 4.37], [-5.035, -2.908, 4.367], [-1.259, 3.632, 4.366], [-5.034, 1.453, 4.371], [-2.518, 1.454, 4.369], [-3.775, -0.73, 5.908], [-1.26, -0.73, 5.911], [-1.258, 3.635, 5.906], [-5.035, 1.45, 5.909], [-3.775, 3.633, 5.908], [-5.037, -2.909, 5.909], [-2.517, 1.452, 5.906], [-3.776, 2.179, 6.413], [-2.518, -0.0, 6.418], [-1.261, 2.181, 6.418], [-5.034, -0.003, 6.418], [-2.518, 4.358, 6.418], [-1.259, 6.538, 6.417], [-3.776, -2.183, 6.418], [-2.514, -0.007, 7.96], [-3.773, 2.171, 7.956], [-1.256, 2.174, 7.961], [-5.031, -0.007, 7.959], [-6.291, 2.174, 7.959], [-3.773, -2.188, 7.959], [-2.516, 4.354, 7.96], [-5.031, -1.462, 8.472], [-2.516, -1.461, 8.475], [-1.254, 0.72, 8.475], [-5.032, 2.9, 8.472], [-1.255, 5.081, 8.474], [-3.774, 0.719, 8.475], [-2.515, 2.9, 8.475], [-5.033, -1.456, 10.013], [-1.255, 0.722, 10.019], [-1.259, 5.086, 10.017], [-2.515, 2.903, 10.016], [-5.033, 2.905, 10.016], [-2.516, -1.457, 10.017], [-3.776, 0.722, 10.015], [-1.256, 3.631, 10.498], [-2.516, 1.448, 10.504], [-1.26, -0.731, 10.507], [-3.775, -0.731, 10.507], [-5.033, -2.908, 10.502], [-3.774, 3.63, 10.503], [-5.035, 1.452, 10.503], [-1.252, 3.636, 11.597], [-2.511, 1.449, 11.603], [-1.258, -0.728, 11.606], [-3.778, -0.733, 11.607], [-3.774, 3.629, 11.603], [-5.033, -2.911, 11.601], [-5.041, 1.458, 11.602], [-2.497, -0.245, 14.565], [-5.015, 2.661, 14.566], [-1.237, 3.388, 14.566], [-0.818, 1.207, 15.95], [-3.336, 4.114, 15.949], [-4.594, 0.48, 15.954], [-2.917, 1.932, 17.713], [-4.176, -1.703, 17.713], [-1.659, 5.565, 17.712], [-2.498, -0.249, 19.363], [-1.239, 3.385, 19.363], [-5.016, 2.658, 19.363], [-0.823, 1.205, 20.88], [-4.599, 0.478, 20.88], [-3.34, 4.112, 20.88], [-4.179, -1.702, 22.392], [-2.92, 1.932, 22.392], [-1.661, 5.566, 22.393]]}, "structure_relaxed_in_r2scan": {"lattice_angstrom": [[-1.259, 6.541, 0.0], [-5.035, -4.361, 0.0], [-2.314, -1.811, 41.774]], "species": ["Se", "Se", "Se", "Sc", "Sc", "Sc", "Se", "Se", "Se", "H", "H", "H", "H", "H", "H", "H", "C", "C", "C", "C", "C", "C", "C", "C", "C", "C", "C", "C", "C", "C", "C", "C", "C", "C", "C", "C", "C", "C", "C", "C", "C", "C", "C", "C", "C", "C", "C", "C", "C", "C", "C", "C", "C", "C", "C", "C", "C", "C", "C", "C", "C", "C", "C", "C", "C", "C", "C", "C", "C", "C", "C", "C", "C", "C", "C", "C", "C", "C", "C", "C", "C", "C", "C", "C", "C", "C", "C", "C", "C", "C", "C", "C", "C", "C", "C", "C", "C", "C", "C", "C", "C", "C", "C", "C", "C", "C", "C", "C", "C", "C", "C", "C", "C", "C", "C", "C", "C", "C", "C", "C", "C", "C", "C", "C", "C", "C", "C", "C", "C", "C", "C", "C", "C", "C", "C", "C", "C", "C", "C", "C", "C", "C", "C", "C", "C", "C", "C", "C", "C", "C", "C", "C", "C", "C", "C", "C", "C", "C", "C", "C", "C", "C", "C", "C", "C", "C", "C", "C", "C", "C", "H", "H", "H", "H", "H", "H", "H", "Se", "Se", "Se", "Sc", "Sc", "Sc", "Se", "Se", "Se", "Sc", "Sc", "Sc", "Se", "Se", "Se", "Sc", "Sc", "Sc"], "cartesian_positions_angstrom": [[-0.154, 1.552, -17.744], [-3.931, 0.824, -17.744], [-2.672, 4.459, -17.744], [-2.249, 2.277, -15.979], [-3.507, -1.357, -15.979], [-0.989, 5.91, -15.979], [-0.573, 3.73, -14.619], [-1.831, 0.098, -14.62], [-4.35, 3.004, -14.619], [-1.258, 2.185, -11.614], [-1.258, 6.545, -11.616], [-3.771, -2.177, -11.613], [-2.513, 4.364, -11.619], [-3.775, 2.183, -11.616], [-2.52, 0.002, -11.612], [-5.03, 0.004, -11.612], [-1.26, 2.182, -10.512], [-1.258, 6.544, -10.514], [-3.774, -2.178, -10.512], [-2.518, 4.363, -10.518], [-2.518, 0.003, -10.511], [-3.776, 2.183, -10.515], [-5.036, 0.001, -10.511], [-1.26, 5.091, -10.028], [-5.035, 2.909, -10.026], [-1.258, 0.728, -10.025], [-2.518, 2.91, -10.028], [-5.035, -1.453, -10.026], [-2.516, -1.451, -10.025], [-3.778, 0.73, -10.026], [-1.26, 5.09, -8.479], [-1.263, 0.729, -8.477], [-2.519, 2.908, -8.479], [-5.038, 2.913, -8.478], [-5.04, -1.451, -8.478], [-3.78, 0.73, -8.479], [-2.523, -1.451, -8.477], [-3.777, 3.637, -7.966], [-2.522, 1.456, -7.962], [-1.263, 3.638, -7.964], [-5.041, -2.904, -7.965], [-5.038, 1.459, -7.966], [-1.262, -0.726, -7.966], [-3.782, -0.723, -7.964], [-2.522, 1.456, -6.421], [-3.782, 3.636, -6.425], [-5.04, -2.907, -6.424], [-1.263, 3.635, -6.424], [-5.041, 1.456, -6.424], [-1.264, -0.724, -6.425], [-3.782, -0.724, -6.422], [-3.783, -2.178, -5.909], [-2.523, 4.364, -5.912], [-1.263, 2.182, -5.908], [-0.006, 0.002, -5.909], [-3.782, 2.183, -5.911], [-5.042, 0.003, -5.908], [-2.523, 0.002, -5.91], [-3.779, -2.18, -4.367], [-5.038, -0.001, -4.366], [-5.038, -4.361, -4.367], [-1.263, 2.18, -4.367], [-2.521, 4.36, -4.37], [-3.78, 2.18, -4.369], [-2.52, 0.001, -4.368], [-5.04, -1.455, -3.854], [-1.263, 5.088, -3.855], [-3.78, 0.727, -3.854], [-5.039, 2.907, -3.855], [-1.262, 0.727, -3.854], [-2.522, 2.908, -3.855], [-2.52, -1.452, -3.855], [-5.036, -1.454, -2.313], [-1.259, 5.088, -2.313], [-3.777, 0.727, -2.313], [-5.036, 2.907, -2.313], [-1.259, 0.727, -2.313], [-2.518, 2.907, -2.313], [-2.518, -1.454, -2.313], [-3.777, -0.727, -1.799], [-5.036, 1.454, -1.799], [-2.518, 1.454, -1.799], [-3.777, 3.634, -1.799], [-5.036, -2.907, -1.799], [-1.259, 3.634, -1.799], [-1.259, -0.727, -1.799], [-3.777, -0.727, -0.257], [-5.036, 1.454, -0.257], [-2.518, 1.454, -0.257], [-3.777, 3.634, -0.257], [-5.036, -2.907, -0.257], [-1.259, 3.634, -0.257], [-1.259, -0.727, -0.257], [-2.518, 0.0, 0.257], [-3.777, 2.18, 0.257], [-1.259, 2.18, 0.257], [-2.518, 4.361, 0.257], [-3.777, -2.18, 0.257], [-5.036, 0.0, 0.257], [-1.259, 6.541, 0.257], [-2.518, 0.0, 1.799], [-3.777, 2.18, 1.799], [-1.259, 2.18, 1.799], [-2.518, 4.361, 1.799], [-3.777, -2.18, 1.799], [-5.036, 0.0, 1.799], [-1.259, 6.541, 1.799], [-1.259, 0.727, 2.313], [-2.518, 2.907, 2.313], [-5.036, -1.454, 2.313], [-1.259, 5.088, 2.313], [-2.518, -1.454, 2.313], [-3.777, 0.727, 2.313], [-5.036, 2.907, 2.313], [-1.259, 0.729, 3.854], [-2.516, 2.908, 3.854], [-5.035, -1.453, 3.854], [-1.26, 5.09, 3.854], [-2.518, -1.453, 3.855], [-3.776, 0.728, 3.855], [-5.034, 2.909, 3.855], [-1.26, -0.725, 4.369], [-3.777, -0.725, 4.368], [-3.775, 3.635, 4.368], [-5.036, -2.906, 4.368], [-1.258, 3.637, 4.367], [-5.036, 1.456, 4.367], [-2.518, 1.455, 4.369], [-3.773, -0.73, 5.91], [-1.255, -0.727, 5.91], [-1.256, 3.634, 5.908], [-5.032, 1.45, 5.908], [-3.775, 3.633, 5.909], [-5.032, -2.91, 5.909], [-2.516, 1.453, 5.91], [-3.776, 2.18, 6.423], [-2.516, 0.0, 6.422], [-1.256, 2.18, 6.42], [-5.032, -0.003, 6.422], [-2.516, 4.36, 6.419], [-1.254, 6.539, 6.423], [-3.775, -2.182, 6.424], [-2.514, -0.004, 7.963], [-3.771, 2.177, 7.964], [-1.255, 2.173, 7.961], [-5.028, -0.006, 7.963], [-6.289, 2.173, 7.964], [-3.77, -2.182, 7.966], [-2.514, 4.356, 7.96], [-5.033, -1.459, 8.476], [-2.511, -1.456, 8.479], [-1.254, 0.72, 8.477], [-5.031, 2.904, 8.476], [-1.254, 5.08, 8.476], [-3.772, 0.724, 8.478], [-2.512, 2.904, 8.476], [-5.03, -1.459, 10.024], [-1.254, 0.722, 10.026], [-1.252, 5.083, 10.023], [-2.514, 2.902, 10.024], [-5.03, 2.903, 10.025], [-2.512, -1.458, 10.028], [-3.77, 0.721, 10.026], [-1.253, 3.629, 10.506], [-2.512, 1.45, 10.513], [-1.251, -0.732, 10.51], [-3.772, -0.732, 10.512], [-5.03, -2.912, 10.512], [-3.771, 3.63, 10.513], [-5.029, 1.45, 10.511], [-1.25, 3.629, 11.606], [-2.512, 1.45, 11.614], [-1.252, -0.732, 11.611], [-3.773, -0.73, 11.613], [-3.769, 3.63, 11.614], [-5.03, -2.914, 11.613], [-5.03, 1.45, 11.612], [-2.51, -0.244, 14.582], [-5.028, 2.663, 14.582], [-1.252, 3.389, 14.585], [-0.835, 1.209, 15.943], [-3.353, 4.118, 15.942], [-4.611, 0.484, 15.942], [-2.93, 1.935, 17.707], [-4.188, -1.699, 17.707], [-1.67, 5.569, 17.707], [-2.502, -0.248, 19.388], [-1.243, 3.386, 19.388], [-5.02, 2.659, 19.388], [-0.811, 1.201, 20.869], [-4.587, 0.474, 20.869], [-3.328, 4.109, 20.869], [-4.155, -1.71, 22.349], [-2.896, 1.924, 22.349], [-1.637, 5.558, 22.349]]}}, {"contact_face": "(111)", "contact_strains_percent": [-2.2, -2.2], "area_angstrom2": 49.4, "formula": "C198H18Sc16Se20", "electron_barrier_eV": 4.79, "hole_barrier_eV": 0.51, "interface_energy_J_per_m2": -1.28, "k_mesh": [4, 4, 1], "largest_force_eV_per_angstrom": 0.177, "relaxation_settled": true, "thickest_mixed_layer_angstrom": 0.0, "contact_atoms": 36, "contact_atoms_over_3.6_angstrom_from_the_semiconductors": 36, "structure_from_the_learned_potential": {"lattice_angstrom": [[7.553, 0.0, 0.0], [-3.777, 6.541, 0.0], [4.521, -2.117, 41.994]], "species": ["Se", "Se", "Se", "Se", "Sc", "Sc", "Sc", "Sc", "Se", "Se", "Se", "Se", "H", "H", "H", "H", "H", "H", "H", "H", "H", "C", "C", "C", "C", "C", "C", "C", "C", "C", "C", "C", "C", "C", "C", "C", "C", "C", "C", "C", "C", "C", "C", "C", "C", "C", "C", "C", "C", "C", "C", "C", "C", "C", "C", "C", "C", "C", "C", "C", "C", "C", "C", "C", "C", "C", "C", "C", "C", "C", "C", "C", "C", "C", "C", "C", "C", "C", "C", "C", "C", "C", "C", "C", "C", "C", "C", "C", "C", "C", "C", "C", "C", "C", "C", "C", "C", "C", "C", "C", "C", "C", "C", "C", "C", "C", "C", "C", "C", "C", "C", "C", "C", "C", "C", "C", "C", "C", "C", "C", "C", "C", "C", "C", "C", "C", "C", "C", "C", "C", "C", "C", "C", "C", "C", "C", "C", "C", "C", "C", "C", "C", "C", "C", "C", "C", "C", "C", "C", "C", "C", "C", "C", "C", "C", "C", "C", "C", "C", "C", "C", "C", "C", "C", "C", "C", "C", "C", "C", "C", "C", "C", "C", "C", "C", "C", "C", "C", "C", "C", "C", "C", "C", "C", "C", "C", "C", "C", "C", "C", "C", "C", "C", "C", "C", "C", "C", "C", "C", "C", "C", "C", "C", "C", "C", "C", "C", "C", "C", "C", "C", "C", "C", "C", "C", "C", "C", "C", "C", "H", "H", "H", "H", "H", "H", "H", "H", "H", "Se", "Se", "Se", "Se", "Sc", "Sc", "Sc", "Sc", "Se", "Se", "Se", "Se", "Sc", "Sc", "Sc", "Sc", "Se", "Se", "Se", "Se", "Sc", "Sc", "Sc", "Sc"], "cartesian_positions_angstrom": [[4.309, 1.075, -17.764], [0.535, 1.074, -17.764], [-1.355, 4.347, -17.764], [2.422, 4.346, -17.764], [0.533, 3.256, -15.988], [4.311, 3.257, -15.989], [2.422, 6.528, -15.989], [-1.355, 6.528, -15.982], [2.423, 2.168, -14.569], [4.31, 5.437, -14.569], [0.536, 5.437, -14.569], [6.199, 2.167, -14.571], [5.032, 4.359, -11.603], [1.253, 6.548, -11.606], [-3.774, 6.545, -11.599], [3.778, 2.182, -11.6], [2.522, 4.355, -11.607], [1.267, 2.176, -11.607], [0.001, 4.35, -11.604], [-1.259, 6.543, -11.61], [-1.267, 2.181, -11.602], [3.78, 6.544, -10.501], [5.041, 4.362, -10.504], [1.26, 6.546, -10.507], [3.782, 2.182, -10.501], [1.262, 2.183, -10.508], [2.523, 4.361, -10.507], [-0.0, 4.361, -10.505], [-1.259, 6.544, -10.51], [6.296, 2.183, -10.504], [3.776, 0.726, -10.02], [5.04, 2.912, -10.015], [-1.255, 5.093, -10.019], [3.783, 5.089, -10.02], [6.297, 0.729, -10.017], [1.263, 0.731, -10.019], [0.005, 2.909, -10.019], [1.261, 5.089, -10.023], [2.521, 2.908, -10.021], [5.038, 2.912, -8.472], [6.294, 0.735, -8.474], [3.771, 0.73, -8.476], [-1.262, 5.095, -8.478], [3.773, 5.092, -8.477], [-0.0, 2.912, -8.478], [1.261, 0.732, -8.475], [2.516, 2.914, -8.477], [1.258, 5.095, -8.48], [-2.522, 5.819, -7.964], [-1.256, 3.642, -7.959], [0.002, 1.459, -7.959], [5.031, 1.457, -7.966], [1.257, 3.641, -7.966], [2.517, 5.822, -7.961], [-0.002, 5.818, -7.959], [2.518, 1.463, -7.963], [3.777, 3.637, -7.964], [-1.259, 3.64, -6.415], [-2.517, 5.816, -6.424], [1.256, 3.642, -6.424], [5.033, 1.46, -6.424], [0.003, 1.46, -6.42], [3.775, 3.64, -6.419], [-0.001, 5.821, -6.418], [2.518, 1.461, -6.422], [2.517, 5.822, -6.421], [-1.258, 2.182, -5.91], [2.516, 4.368, -5.908], [2.514, 0.008, -5.91], [-2.519, 4.366, -5.906], [5.035, 0.008, -5.904], [1.26, 2.187, -5.907], [0.0, 4.368, -5.906], [7.555, 0.006, -5.909], [3.775, 2.186, -5.908], [2.516, 4.36, -4.366], [5.036, -0.002, -4.362], [1.261, 2.179, -4.364], [5.032, 4.364, -4.366], [-1.259, 2.184, -4.367], [3.776, 6.545, -4.366], [-1.257, 6.542, -4.367], [0.001, 4.36, -4.367], [3.781, 2.182, -4.364], [5.038, 2.913, -3.852], [3.773, 5.091, -3.854], [6.293, 0.73, -3.854], [0.002, 2.907, -3.853], [-1.258, 5.088, -3.854], [1.261, 0.726, -3.852], [2.519, 2.907, -3.855], [1.259, 5.086, -3.852], [3.779, 0.727, -3.854], [5.036, 2.907, -2.313], [3.777, 5.088, -2.313], [6.294, 0.727, -2.313], [0.0, 2.907, -2.313], [-1.259, 5.088, -2.313], [1.259, 0.727, -2.313], [2.518, 2.907, -2.313], [1.259, 5.088, -2.313], [3.777, 0.727, -2.313], [-1.259, 3.634, -1.799], [-2.518, 5.814, -1.799], [0.0, 1.454, -1.799], [1.259, 3.634, -1.799], [0.0, 5.814, -1.799], [2.518, 1.454, -1.799], [3.777, 3.634, -1.799], [2.518, 5.814, -1.799], [5.036, 1.454, -1.799], [-1.259, 3.634, -0.257], [-2.518, 5.814, -0.257], [0.0, 1.454, -0.257], [1.259, 3.634, -0.257], [0.0, 5.814, -0.257], [2.518, 1.454, -0.257], [3.777, 3.634, -0.257], [2.518, 5.814, -0.257], [5.036, 1.454, -0.257], [0.0, 4.361, 0.257], [-1.259, 6.541, 0.257], [1.259, 2.18, 0.257], [2.518, 4.361, 0.257], [1.259, 6.541, 0.257], [3.777, 2.18, 0.257], [5.036, 4.361, 0.257], [0.0, 0.0, 0.257], [-1.259, 2.18, 0.257], [0.0, 4.361, 1.799], [-1.259, 6.541, 1.799], [1.259, 2.18, 1.799], [2.518, 4.361, 1.799], [1.259, 6.541, 1.799], [3.777, 2.18, 1.799], [5.036, 4.361, 1.799], [0.0, 0.0, 1.799], [-1.259, 2.18, 1.799], [1.259, 5.088, 2.313], [3.777, 0.727, 2.313], [2.518, 2.907, 2.313], [3.777, 5.088, 2.313], [6.294, 0.727, 2.313], [5.036, 2.907, 2.313], [-1.259, 5.088, 2.313], [1.259, 0.727, 2.313], [0.0, 2.907, 2.313], [1.259, 5.088, 3.853], [3.778, 0.726, 3.855], [2.515, 2.903, 3.854], [3.774, 5.085, 3.853], [6.297, 0.732, 3.85], [5.037, 2.911, 3.853], [-1.257, 5.086, 3.854], [1.262, 0.723, 3.852], [-0.0, 2.907, 3.853], [0.005, 1.452, 4.366], [2.518, 5.818, 4.365], [1.26, 3.635, 4.365], [3.774, 3.632, 4.368], [-1.259, 3.634, 4.366], [-2.52, 5.81, 4.365], [5.036, 1.457, 4.363], [0.001, 5.814, 4.364], [2.519, 1.451, 4.367], [3.775, 3.63, 5.91], [2.522, 5.814, 5.908], [0.002, 1.453, 5.906], [5.042, 1.455, 5.906], [0.003, 5.815, 5.906], [-2.514, 5.813, 5.908], [-1.258, 3.636, 5.907], [2.52, 1.45, 5.907], [1.264, 3.634, 5.906], [1.261, 2.18, 6.421], [-2.518, 4.358, 6.421], [2.52, -0.002, 6.421], [0.004, 4.36, 6.418], [3.78, 2.176, 6.419], [5.039, 0.001, 6.42], [3.781, 6.542, 6.421], [6.3, 2.183, 6.422], [2.519, 4.36, 6.424], [0.001, 4.358, 7.961], [1.262, 2.183, 7.962], [-2.519, 4.36, 7.964], [3.778, 2.174, 7.961], [2.513, -0.003, 7.961], [6.297, 2.183, 7.963], [5.034, 0.002, 7.96], [3.778, 6.537, 7.962], [2.516, 4.363, 7.966], [6.296, 0.726, 8.475], [1.257, 0.731, 8.476], [-1.259, 5.085, 8.473], [1.258, 5.09, 8.478], [0.005, 2.905, 8.483], [2.522, 2.906, 8.472], [3.775, 5.084, 8.478], [5.033, 2.904, 8.475], [3.773, 0.721, 8.48], [6.297, 0.728, 10.017], [1.265, 0.726, 10.019], [3.781, 5.087, 10.02], [-1.257, 5.086, 10.016], [2.525, 2.904, 10.016], [0.008, 2.908, 10.024], [1.259, 5.089, 10.022], [5.038, 2.902, 10.019], [3.778, 0.722, 10.024], [0.0, 5.811, 10.506], [-2.516, 5.814, 10.504], [2.521, 1.453, 10.501], [3.78, 3.635, 10.506], [0.005, 1.449, 10.506], [-1.257, 3.633, 10.508], [2.522, 5.814, 10.506], [5.036, 1.449, 10.51], [1.271, 3.636, 10.509], [-2.514, 5.815, 11.601], [0.006, 5.816, 11.605], [2.526, 1.462, 11.599], [3.775, 3.638, 11.605], [0.011, 1.439, 11.605], [2.533, 5.815, 11.605], [-1.256, 3.635, 11.607], [5.027, 1.454, 11.61], [1.265, 3.642, 11.609], [-2.495, 5.501, 14.564], [-0.606, 2.232, 14.564], [1.282, 5.501, 14.564], [3.168, 2.232, 14.564], [5.057, 1.143, 15.982], [-0.608, 4.414, 15.987], [3.17, 4.414, 15.988], [1.281, 1.142, 15.987], [1.279, 3.321, 17.764], [6.943, 0.051, 17.764], [3.168, 0.051, 17.764], [5.056, 3.32, 17.764], [1.279, 5.501, 19.44], [3.167, 2.23, 19.44], [-2.498, 5.501, 19.439], [-0.609, 2.23, 19.44], [3.166, 4.41, 20.996], [5.054, 1.14, 20.997], [-0.611, 4.411, 20.997], [1.278, 1.139, 20.997], [3.168, 0.049, 22.552], [1.279, 3.32, 22.551], [6.944, 0.049, 22.551], [5.056, 3.32, 22.551]]}, "structure_relaxed_in_r2scan": {"lattice_angstrom": [[7.553, 0.0, 0.0], [-3.777, 6.541, 0.0], [4.556, -2.136, 42.001]], "species": ["Se", "Se", "Se", "Se", "Sc", "Sc", "Sc", "Sc", "Se", "Se", "Se", "Se", "H", "H", "H", "H", "H", "H", "H", "H", "H", "C", "C", "C", "C", "C", "C", "C", "C", "C", "C", "C", "C", "C", "C", "C", "C", "C", "C", "C", "C", "C", "C", "C", "C", "C", "C", "C", "C", "C", "C", "C", "C", "C", "C", "C", "C", "C", "C", "C", "C", "C", "C", "C", "C", "C", "C", "C", "C", "C", "C", "C", "C", "C", "C", "C", "C", "C", "C", "C", "C", "C", "C", "C", "C", "C", "C", "C", "C", "C", "C", "C", "C", "C", "C", "C", "C", "C", "C", "C", "C", "C", "C", "C", "C", "C", "C", "C", "C", "C", "C", "C", "C", "C", "C", "C", "C", "C", "C", "C", "C", "C", "C", "C", "C", "C", "C", "C", "C", "C", "C", "C", "C", "C", "C", "C", "C", "C", "C", "C", "C", "C", "C", "C", "C", "C", "C", "C", "C", "C", "C", "C", "C", "C", "C", "C", "C", "C", "C", "C", "C", "C", "C", "C", "C", "C", "C", "C", "C", "C", "C", "C", "C", "C", "C", "C", "C", "C", "C", "C", "C", "C", "C", "C", "C", "C", "C", "C", "C", "C", "C", "C", "C", "C", "C", "C", "C", "C", "C", "C", "C", "C", "C", "C", "C", "C", "C", "C", "C", "C", "C", "C", "C", "C", "C", "C", "C", "C", "C", "H", "H", "H", "H", "H", "H", "H", "H", "H", "Se", "Se", "Se", "Se", "Sc", "Sc", "Sc", "Sc", "Se", "Se", "Se", "Se", "Sc", "Sc", "Sc", "Sc", "Se", "Se", "Se", "Se", "Sc", "Sc", "Sc", "Sc"], "cartesian_positions_angstrom": [[4.308, 1.078, -17.78], [0.531, 1.078, -17.78], [-1.357, 4.349, -17.78], [2.419, 4.349, -17.78], [0.542, 3.253, -15.998], [4.317, 3.253, -15.998], [2.43, 6.523, -15.998], [-1.347, 6.524, -15.997], [2.428, 2.164, -14.597], [4.316, 5.434, -14.596], [0.54, 5.434, -14.597], [6.204, 2.164, -14.599], [5.03, 4.366, -11.616], [1.252, 6.54, -11.617], [-3.786, 6.543, -11.618], [3.772, 2.18, -11.619], [2.505, 4.367, -11.616], [1.251, 2.178, -11.616], [-0.001, 4.357, -11.618], [-1.264, 6.537, -11.612], [-1.268, 2.181, -11.61], [3.77, 6.543, -10.518], [5.032, 4.364, -10.515], [1.255, 6.544, -10.516], [3.773, 2.182, -10.518], [1.254, 2.183, -10.516], [2.511, 4.365, -10.515], [-0.003, 4.362, -10.518], [-1.263, 6.542, -10.511], [6.289, 2.183, -10.51], [3.774, 0.73, -10.028], [5.031, 2.91, -10.027], [-1.261, 5.088, -10.025], [3.772, 5.09, -10.028], [6.29, 0.73, -10.026], [1.252, 0.729, -10.029], [-0.005, 2.909, -10.027], [1.254, 5.091, -10.029], [2.515, 2.91, -10.03], [5.032, 2.91, -8.481], [6.291, 0.732, -8.48], [3.772, 0.73, -8.481], [-1.264, 5.093, -8.477], [3.772, 5.09, -8.481], [-0.006, 2.911, -8.48], [1.256, 0.73, -8.482], [2.515, 2.912, -8.483], [1.256, 5.09, -8.48], [-2.523, 5.818, -7.966], [-1.262, 3.638, -7.965], [-0.001, 1.456, -7.967], [5.032, 1.455, -7.964], [1.255, 3.636, -7.965], [2.515, 5.819, -7.966], [-0.002, 5.816, -7.966], [2.514, 1.458, -7.966], [3.775, 3.636, -7.966], [-1.261, 3.633, -6.425], [-2.52, 5.813, -6.424], [1.258, 3.633, -6.425], [5.034, 1.453, -6.422], [-0.0, 1.45, -6.424], [3.771, 3.634, -6.426], [-0.002, 5.814, -6.425], [2.513, 1.453, -6.427], [2.515, 5.814, -6.424], [-1.258, 2.179, -5.907], [2.514, 4.36, -5.906], [2.516, -0.001, -5.91], [-2.52, 4.358, -5.909], [5.033, -0.002, -5.909], [1.258, 2.181, -5.911], [0.0, 4.359, -5.91], [7.553, -0.004, -5.908], [3.774, 2.179, -5.911], [2.519, 4.357, -4.366], [5.035, -0.003, -4.369], [1.261, 2.177, -4.371], [5.035, 4.36, -4.367], [-1.257, 2.18, -4.365], [3.776, 6.541, -4.369], [-1.256, 6.538, -4.369], [-0.0, 4.358, -4.368], [3.778, 2.178, -4.37], [5.036, 2.906, -3.852], [3.777, 5.087, -3.854], [6.294, 0.723, -3.855], [0.005, 2.906, -3.854], [-1.256, 5.085, -3.854], [1.262, 0.723, -3.855], [2.52, 2.903, -3.851], [1.259, 5.084, -3.856], [3.779, 0.724, -3.853], [5.036, 2.907, -2.313], [3.777, 5.088, -2.313], [6.294, 0.727, -2.313], [0.0, 2.907, -2.313], [-1.259, 5.088, -2.313], [1.259, 0.727, -2.313], [2.518, 2.907, -2.313], [1.259, 5.088, -2.313], [3.777, 0.727, -2.313], [-1.259, 3.634, -1.799], [-2.518, 5.814, -1.799], [0.0, 1.454, -1.799], [1.259, 3.634, -1.799], [0.0, 5.814, -1.799], [2.518, 1.454, -1.799], [3.777, 3.634, -1.799], [2.518, 5.814, -1.799], [5.036, 1.454, -1.799], [-1.259, 3.634, -0.257], [-2.518, 5.814, -0.257], [0.0, 1.454, -0.257], [1.259, 3.634, -0.257], [0.0, 5.814, -0.257], [2.518, 1.454, -0.257], [3.777, 3.634, -0.257], [2.518, 5.814, -0.257], [5.036, 1.454, -0.257], [0.0, 4.361, 0.257], [-1.259, 6.541, 0.257], [1.259, 2.18, 0.257], [2.518, 4.361, 0.257], [1.259, 6.541, 0.257], [3.777, 2.18, 0.257], [5.036, 4.361, 0.257], [0.0, 0.0, 0.257], [-1.259, 2.18, 0.257], [0.0, 4.361, 1.799], [-1.259, 6.541, 1.799], [1.259, 2.18, 1.799], [2.518, 4.361, 1.799], [1.259, 6.541, 1.799], [3.777, 2.18, 1.799], [5.036, 4.361, 1.799], [0.0, 0.0, 1.799], [-1.259, 2.18, 1.799], [1.259, 5.088, 2.313], [3.777, 0.727, 2.313], [2.518, 2.907, 2.313], [3.777, 5.088, 2.313], [6.294, 0.727, 2.313], [5.036, 2.907, 2.313], [-1.259, 5.088, 2.313], [1.259, 0.727, 2.313], [0.0, 2.907, 2.313], [1.257, 5.089, 3.854], [3.777, 0.727, 3.856], [2.516, 2.907, 3.854], [3.775, 5.089, 3.851], [6.293, 0.73, 3.855], [5.036, 2.908, 3.853], [-1.257, 5.087, 3.853], [1.26, 0.728, 3.855], [0.001, 2.908, 3.854], [0.001, 1.454, 4.367], [2.518, 5.816, 4.366], [1.26, 3.636, 4.368], [3.778, 3.635, 4.366], [-1.258, 3.633, 4.368], [-2.517, 5.812, 4.366], [5.036, 1.455, 4.369], [0.0, 5.814, 4.37], [2.52, 1.453, 4.371], [3.774, 3.637, 5.908], [2.513, 5.813, 5.907], [-0.006, 1.453, 5.908], [5.029, 1.453, 5.91], [-0.004, 5.814, 5.909], [-2.522, 5.816, 5.906], [-1.266, 3.635, 5.908], [2.511, 1.454, 5.911], [1.254, 3.634, 5.91], [1.253, 2.18, 6.425], [-2.52, 4.363, 6.424], [2.515, -0.001, 6.424], [-0.005, 4.36, 6.425], [3.772, 2.182, 6.423], [5.033, -0.003, 6.423], [3.773, 6.539, 6.425], [6.29, 2.181, 6.423], [2.515, 4.36, 6.425], [-0.002, 4.361, 7.966], [1.257, 2.179, 7.965], [-2.519, 4.36, 7.963], [3.774, 2.183, 7.964], [2.518, 0.003, 7.964], [6.293, 2.18, 7.964], [5.032, -0.002, 7.964], [3.774, 6.54, 7.966], [2.518, 4.361, 7.965], [6.292, 0.726, 8.477], [1.258, 0.724, 8.477], [-1.26, 5.09, 8.479], [1.26, 5.085, 8.48], [-0.0, 2.906, 8.479], [2.515, 2.908, 8.479], [3.777, 5.086, 8.481], [5.035, 2.905, 8.48], [3.777, 0.729, 8.479], [6.29, 0.724, 10.025], [1.252, 0.725, 10.024], [3.771, 5.087, 10.026], [-1.262, 5.09, 10.026], [2.511, 2.906, 10.027], [-0.007, 2.906, 10.028], [1.256, 5.085, 10.027], [5.03, 2.91, 10.028], [3.774, 0.729, 10.026], [-0.001, 5.816, 10.513], [-2.522, 5.814, 10.512], [2.512, 1.451, 10.516], [3.771, 3.632, 10.514], [-0.005, 1.452, 10.511], [-1.263, 3.636, 10.512], [2.514, 5.814, 10.514], [5.035, 1.455, 10.512], [1.252, 3.631, 10.513], [-2.518, 5.818, 11.611], [0.001, 5.818, 11.614], [2.511, 1.456, 11.616], [3.768, 3.63, 11.615], [-0.002, 1.448, 11.612], [2.518, 5.819, 11.615], [-1.261, 3.635, 11.612], [5.031, 1.46, 11.614], [1.245, 3.631, 11.614], [-2.51, 5.509, 14.59], [-0.622, 2.24, 14.588], [1.266, 5.509, 14.587], [3.155, 2.24, 14.588], [5.041, 1.15, 15.988], [-0.623, 4.421, 15.99], [3.152, 4.421, 15.99], [1.265, 1.151, 15.989], [1.272, 3.325, 17.772], [6.937, 0.055, 17.771], [3.16, 0.055, 17.771], [5.048, 3.325, 17.772], [1.293, 5.494, 19.465], [3.182, 2.222, 19.466], [-2.483, 5.493, 19.466], [-0.595, 2.222, 19.465], [3.177, 4.405, 20.996], [5.065, 1.135, 20.997], [-0.6, 4.405, 20.996], [1.288, 1.135, 20.996], [3.172, 0.047, 22.527], [1.285, 3.318, 22.528], [6.949, 0.046, 22.528], [5.06, 3.318, 22.528]]}}], "notes_on_the_results": {"notes": ["at hole barriers under 0.59 eV the Fermi level is inside r²SCAN's own valence band, whose holes may hold the barrier up", "the search could add or remove atoms at the chemical potentials given, as if from a reservoir, and the interface energy includes what that gained; had the two crystals been their only source, with pure elements left over, the same cells would give −0.14 J/m², or less if those elements reacted in turn"]}, "run_times": ["structure search with the learned potential PET-MAD, 3 runs (181 to 252 atoms): 1,182 to 2,381 s each on 16 vCPUs (AMD EPYC).", "r²SCAN relaxation in our DFT code, 3 runs (181 to 252 atoms): 95 to 1,109 s each on 16 vCPUs (AMD EPYC).", "r²SCAN single point in our DFT code, 3 runs (181 to 252 atoms): 751 to 1,117 s each on 16 vCPUs (AMD EPYC)."]}